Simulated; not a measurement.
{"formula": "Rb4Au6S5", "space_group": "P-62c", "property": "orbital make-up of the electronic states", "method": {"name": "r²SCAN+rVV10, with Löwdin's projections of the states", "program": "our DFT code", "known_error": "In our tests on 61 crystals, our DFT code and VASP agreed within 0.05 eV on a centre and 1 point on a share nine times in ten, but another choice of orbitals often changes a share by 10 to 60% of itself, and typically moves a centre by 0.1 eV, or by 0.3 for an early metal's d and 0.7 for a metal's p."}, "notes": ["Our DFT code projects the states on free atoms' orbitals, made orthogonal by Löwdin's method, and our own script averages over energy, so counts and shares are approximate.", "A shell's centre is the mean energy of the middle 80% of its filled states, over all its element's atoms, and its marks are the means around their 10% and 90% points. Its count includes its share of the bonds, so a formally empty shell has one too.", "Energies are from the valence-band top, and states are counted down to −12 eV, or −17 for Rb 4p and S 3p. A shell may have gaps between its marks, so its centre is a mean and needn't be a level. Weight in a distant band can pull a mark far out, and the centre too.", "The shares of the highest filled and the lowest empty state are means over any states that are degenerate with them. Those within 0.3 eV can differ, since a flatter band nearby can outweigh that state.", "These states are calculated without spin–orbit coupling, which would split Au 5d and Rb 4p.", "The remaining notes are on the crystal's structure and ground state.", "The gap in r²SCAN+rVV10 is typically 20 to 30% too narrow, by our tests.", "With spin–orbit coupling a gap in r²SCAN+rVV10 is usually too narrow, so it needn't be nearer the real one than the gap without."], "caution": "Some of these results are doubtful; see the notes after them.", "values": {"filled_shells": {"Rb 4p": {"electrons_per_atom": 6.0, "centre_eV": -10.43, "lower_mark_eV": -10.6, "upper_mark_eV": -10.3}, "Au 5d": {"electrons_per_atom": 9.6, "centre_eV": -2.96, "lower_mark_eV": -4.7, "upper_mark_eV": -1.4}, "S 3p": {"electrons_per_atom": 4.9, "centre_eV": -2.55, "lower_mark_eV": -5.6, "upper_mark_eV": -0.3}}, "shares_within_0.3_eV_of_the_valence_band_top_percent": {"S 3p": 64, "Au 5d": 27, "the rest": 10}, "shares_within_0.3_eV_of_the_conduction_band_bottom_percent": {"Au 5d": 7, "S 3p": 4, "the rest": 88}, "shares_of_the_highest_filled_state_percent": {"S 3p": 64, "Au 5d": 25, "the rest": 12}, "shares_of_the_lowest_empty_state_percent": {"Au 5d": 7, "S 3p": 2, "the rest": 90}}, "structure": {"cell": {"a": 9.891, "c": 9.851}, "sites": [["Rb", "2a", 0, 0, 0], ["Rb", "6h", 0.0676, 0.4199, 0.25], ["Au", "12i", 0.1659, 0.7148, 0.5874], ["S", "4f", "1/3", "2/3", 0.0435], ["S", "6h", 0.2615, 0.2301, 0.25]], "relaxed_in": "r²SCAN+rVV10", "starting_structure": "a measured one from the Crystallography Open Database"}, "ground_state": {"method": "r²SCAN+rVV10", "program": "our DFT code", "energy_above_hull_meV_per_atom": 0, "magnetic_order": "none"}, "notes_on_the_results": {"notes": ["The highest energy at which Rb 4p holds most of the states is −10.26 eV, and the next band begins 4.30 eV above that.", "The rest of the states lies in shells that aren't named, such as most elements' outer s, or in no orbital, as between the atoms. At the conduction-band bottom it is so large that the named shells are a poor description. Most metals' empty p shells aren't projected on, so their neighbours' counts and shares take in part of that weight.", "The remaining notes are on the crystal's structure and ground state.", "Learned potentials relaxed some other structures of this formula and put them higher, and DFT didn't calculate them, so one may still be lower.", "The ground state's band edges weren't searched for again with spin–orbit coupling, so its gap with that may be too wide."]}, "run_times": {"this_property": ["Our DFT code, r²SCAN+rVV10 single point with density of states (30 atoms, 3×3×3 k-mesh, 294-point k-mesh for the density of states): 2.0 min on 16 vCPUs (AMD EPYC)."]}}